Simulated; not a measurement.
{"formula": "Ca2Pd", "space_group": "P-62m", "property": "relaxed structure and formation energy", "method": {"name": "r²SCAN", "program": "dft", "known_error": "On alloys and other crystals with few anions or none in our tests, it missed measured formation enthalpies by 0.05 eV per atom and volumes by 1.5% on average. Its competing phases and elements may have used any of our builds. Put on one zero, their energies agreed within 0.13 meV per atom in nine of ten, but about one magnetic run in fifty ended in another state."}, "notes": ["A learned potential took the relaxation's first steps, and DFT finished it. No distortion of lower symmetry was looked for, except any that an order of spins or orbitals brings, so the crystal may be unstable against one.", "The hull is built from a list of measured and predicted phases of these elements, in the same method. Most of those were relaxed by a learned potential and then loosely by DFT, which in a few left the potential's cell as it was.", "In our tests the cohesive energies of 22 transition metals missed by 0.4 eV per atom on average, and a compound carries its elements' errors in proportion.", "The states at the Fermi level are averaged over about 0.1 eV.", "A label such as Ca1 counts that element's sites, in the structure's order.", "The formation energy is relative to fcc Ca and fcc Pd (ferromagnetic in r²SCAN, unlike the real metal; the moments lower that metal by about 10 meV per Pd atom)."], "values": {"formation_energy_eV_per_atom": -0.505, "energy_above_hull_meV_per_atom": 37, "cohesive_energy_eV_per_atom": 3.26, "band_gap_eV": 0.0, "states_at_fermi_level_per_eV_per_atom": 0.52, "unenhanced_sommerfeld_coefficient_mJ_per_K2_per_mol_of_atoms": 1.22, "density_g_per_cm3": 3.84, "volume_Å3_per_atom": 26.89, "magnetic_order": "none", "dimensions_of_bonding": 3, "is_polar": false, "nearest_neighbours_Å": {"Ca–Pd": 3.0}, "neighbours": {"Ca1": "5 Pd (4 at 3.26 and 1 at 3.27 Å) and 6 Ca (2 at 3.44 and 4 at 3.62 Å)", "Ca2": "4 Pd (2 at 3.00 and 2 at 3.01 Å) and 8 Ca (2 at 3.44, 2 at 3.54 and 4 at 3.62 Å)", "Pd1": "9 Ca (6 at 3.01 and 3 at 3.27 Å) [tricapped trigonal prism]", "Pd2": "9 Ca (3 at 3.00 and 6 at 3.26 Å) [tricapped trigonal prism]"}, "lowest_mixture_of_other_formulas": [{"formula": "Ca7Pd3", "space_group": "Pnma", "share_of_atoms": 0.667, "formation_energy_eV_per_atom": -0.503, "structure_is_by_analogy": true}, {"formula": "Ca3Pd2", "space_group": "R-3", "share_of_atoms": 0.333, "formation_energy_eV_per_atom": -0.621, "structure_is_from": "the Materials Project"}], "energy_above_that_mixture_meV_per_atom": 37}, "structure": {"cell": {"a": 7.949, "c": 4.423}, "sites": [["Ca", "3f", 0.4113, 0, 0], ["Ca", "3g", 0.7427, 0, 0.5], ["Pd", "1a", 0, 0, 0], ["Pd", "2d", "1/3", "2/3", 0.5]], "relaxed_in": "r²SCAN", "before_relaxation": {"source": "a calculated one from the Open Quantum Materials Database", "space_group": "P-62m", "cell": {"a": 8.009, "c": 4.354}, "sites": [["Ca", "3f", 0.4102, 0, 0], ["Ca", "3g", 0.7433, 0, 0.5], ["Pd", "1a", 0, 0, 0], ["Pd", "2d", "1/3", "2/3", 0.5]]}}, "notes_on_the_results": {"notes": ["Another structure of this formula, one built by analogy with a form of Sr₂Pd, in space group Pnma, lies 9 meV per atom below the crystal. That structure has a formation energy of −0.514 eV per atom and 27.2 Å³ per atom, and is listed with 12 atoms in its primitive cell. On its own mesh of k-points, that structure's gap is zero in r²SCAN.", "No lower state came from starting with parallel or opposed spins."]}, "run_times": {"relaxation_and_ground_state": ["The learned potential PET-MAD, first guess at the structure, which DFT may not use (9 atoms): 9 s on 4 vCPUs (Intel Xeon).", "r²SCAN single point, 10 runs (9 atoms): from 8 s (200 k-points, light settings) to 54 s (200 k-points, spin-polarised, light settings) on 4 vCPUs, summing to 3.8 min.", "r²SCAN single point, 2 runs (18 atoms, spin-polarised, light settings): 22 s (100 k-points) and 28 s (144 k-points) on 16 vCPUs.", "r²SCAN relaxation (9 atoms, 225 k-points, 5 steps): 12 s on 16 vCPUs (Intel Xeon).", "r²SCAN single point with band energies (9 atoms, 225 k-points, bands at 116 k-points): 8 s on 16 vCPUs (AMD EPYC).", "Together these used 34 vCPU-minutes."]}}